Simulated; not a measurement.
{"subject": "a clean grain boundary", "material": "Mo (bcc)", "boundary": "Σ29 (520)[001] symmetric tilt boundary", "method": "Plane-wave PAW DFT in our DFT code, at 0 K, without vibrations or spin–orbit coupling. The cell is a periodic bicrystal of 96 atoms, with two equivalent boundaries about 14 Å apart. r²SCAN relaxed its atoms (to 0.01 eV/Å, from a shaken start in place of the program's test for saddles) and its third vector, with the other two held at r²SCAN's bulk lattice. The boundary's energy is the bicrystal's excess over the perfect crystal, on the same k-points in the plane. The work of separation is the energy to part one boundary into two faces in the same repeat, so it has no plastic work and no larger reconstruction. The faces are as the cut leaves them, and may keep part of the boundary. r²SCAN relaxed the faces on a coarser mesh, and their energy is on the bicrystal's. The values in PBEsol and RPBE are single points on r²SCAN's structures, scaled evenly to each method's own bulk volume. The bicrystal's mesh has 64 k-points, a Gaussian smearing of 0.15 eV is extrapolated to none, and the smooth cutoff's middle is 450 eV in r²SCAN, 450 eV in PBEsol and 450 eV in RPBE. The search for lower electronic states was on for these energies.", "search": "Potentials only proposed the structures. 2,293 trials, many with annealing, varied the grains' slide and the boundary's number of atoms, in repeats of up to 2 coincidence cells. Most ran on the learned potential NEP89, and the learned potential PET-MAD ranked the best. The first two searches, which were independent, ended on the same energy. r²SCAN relaxed 5 candidates, and this is the lowest that ended soundly, or the simplest within 0.003 J/m² plus 0.7% of it. The cut is the weakest that the potential found among 67 flat and wavy ones, with the two weakest compared in r²SCAN.", "lab_check": "This sort missed its lab check, of clean boundaries in metals. The median of three of our higher-energy boundaries stood for a polycrystal. The energies were measured hot, and ours are at 0 K. Works of separation are unchecked.", "our_tests": "These are of samples from all our crystals. Of 62 boundaries searched again, about three times as long and from other seeds, 4 fell by 3 to 5% in energy and no other by over 1%. In 30, grains 1.7 times as thick changed the energy by 1.3% on average (at most 6.5%), and the excess volume by 0.03 Å (10% of its mean). Relaxing 13 again, with no symmetry and the program's own tolerances and test for saddles, left 12 within 0.5%, while one grain of the other transformed. On six, VASP's r²SCAN was within 3% of our DFT code's in the work of separation, and in the energy within 4%, or 0.003 J/m² for a twin of 0.02.", "geometry": {"relation": "The upper grain is the lower one turned by 180° about the boundary's normal.", "disorientation_deg": 43.6, "lower_grain's_directions": {"x": "[001]", "y": "[2-50]"}, "r²SCAN_lattice_constants_A": [3.151, 3.151, 3.151], "in_series": ["symmetric tilt about [001], at 43.6° (the tilt angle, which is 0° on (100))"]}, "boundary_energy_J_m2": {"r²SCAN": 2.178, "PBEsol": 2.133, "RPBE": 1.948}, "work_of_separation_J_m2": {"r²SCAN": 4.58, "PBEsol": 4.84, "RPBE": 3.94}, "agreement": "The methods agree on the sign of the boundary's energy, and span 11% of r²SCAN's value. The methods agree on the sign of the work of separation, and span 20% of r²SCAN's value.", "r²SCAN_form": {"about": "A bond joins atoms within 3.8 Å. An atom is disturbed if its nearest shells, of twelve or more atoms, lie, as a root mean square, over a tenth of the shortest bond from their places in either grain. A hole's radius is the distance from its middle to the nearest nucleus. Counts are for one boundary.", "excess_volume_A3_per_A2": 0.25, "repeat_in_coincidence_cells": 1, "repeat's_area_A2": 53.5, "the_boundary's_plane_is": "no mirror or glide plane", "disturbed_atoms_per_nm2": 33.7, "net_bonds_missing_per_nm2": 13.1, "bonds_cut_in_separation_per_nm2": 52.4, "shortest_distances_A": {"bicrystal": {"Mo–Mo": 2.49}, "bulk": {"Mo–Mo": 2.73}}, "roomiest_hole's_radius_A": {"bicrystal": 2.15, "bulk": 1.76}}, "r²SCAN_sites": {"about": "The 12 most disturbed of the boundary's unlike sites, and then the bulk's.", "columns": ["element", "height_over_the_boundary_A", "in_each_repeat", "bonds", "shortest_bond_A", "mean_bond_A", "voronoi_volume_A3", "bader_charge_e"], "rows": [["Mo", 0.83, 1, 14, 2.6, 3.0, 17.4, 0.05], ["Mo", -1.61, 1, 13, 2.51, 2.97, 17.4, 0.0], ["Mo", 0.75, 1, 14, 2.51, 3.01, 17.0, 0.0], ["Mo", -0.44, 1, 13, 2.63, 2.97, 17.2, 0.02], ["Mo", -0.42, 1, 13, 2.58, 2.96, 16.9, 0.02], ["Mo", -1.89, 1, 15, 2.64, 3.03, 16.6, 0.07], ["Mo", 1.98, 1, 14, 2.49, 2.99, 16.4, 0.0], ["Mo", 1.17, 1, 13, 2.64, 2.94, 16.8, 0.04], ["Mo", 2.07, 1, 13, 2.64, 2.94, 16.8, 0.02], ["Mo", -0.34, 1, 13, 2.49, 2.92, 16.0, -0.03], ["Mo", -2.83, 1, 13, 2.58, 2.92, 16.4, -0.02], ["Mo", -1.18, 1, 13, 2.51, 2.92, 15.7, -0.09], ["Mo", "bulk", null, 14, 2.73, 2.91, 15.6, 0.0]]}, "r²SCAN_other_forms": [{"repeat_in_coincidence_cells": 1, "boundary_energy_J_m2": 2.267, "excess_volume_A3_per_A2": 0.26}, {"repeat_in_coincidence_cells": 1, "boundary_energy_J_m2": 2.29, "excess_volume_A3_per_A2": 0.27}], "r²SCAN_structure": {"about": "The relaxed bicrystal, in Cartesian Å. One boundary lies at z = 14.30, and the other at about 0.", "cell": [[3.151, 0.0, 0.0], [0.0, 16.967, 0.0], [0.0, 0.0, 28.591]], "atoms": ["Mo 1.15 10.61 0.43", "Mo 2.93 5.75 0.75", "Mo 1.59 0.54 0.83", "Mo 2.85 12.70 1.17", "Mo 1.24 7.72 1.56", "Mo 2.66 2.71 1.98", "Mo 1.10 14.76 2.07", "Mo 2.78 9.78 2.46", "Mo 1.21 4.80 2.74", "Mo 2.81 16.78 3.02", "Mo 1.20 11.84 3.26", "Mo 2.79 6.85 3.64", "Mo 1.19 1.85 3.92", "Mo 2.76 13.87 4.13", "Mo 1.21 8.90 4.47", "Mo 2.79 3.93 4.81", "Mo 1.20 15.91 5.04", "Mo 2.78 10.95 5.34", "Mo 1.21 5.97 5.66", "Mo 2.79 1.00 5.95", "Mo 1.21 12.99 6.19", "Mo 2.79 8.02 6.55", "Mo 1.19 3.05 6.83", "Mo 2.78 15.03 7.07", "Mo 1.20 10.06 7.39", "Mo 2.77 5.10 7.74", "Mo 1.20 0.12 7.97", "Mo 2.79 12.10 8.25", "Mo 1.20 7.13 8.59", "Mo 2.77 2.18 8.90", "Mo 1.21 14.16 9.11", "Mo 2.80 9.18 9.46", "Mo 1.20 4.21 9.76", "Mo 2.79 16.22 10.01", "Mo 1.20 11.22 10.29", "Mo 2.78 6.25 10.67", "Mo 1.20 1.30 10.92", "Mo 2.80 13.28 11.12", "Mo 1.29 8.30 11.47", "Mo 2.74 3.32 11.86", "Mo 1.22 15.37 12.02", "Mo 2.67 10.36 12.40", "Mo 0.99 5.31 12.68", "Mo 2.83 0.40 12.99", "Mo 1.25 12.46 13.11", "Mo 1.20 2.37 13.85", "Mo 0.35 8.33 13.87", "Mo 2.75 14.43 13.95", "Mo 2.00 6.36 14.72", "Mo 0.22 11.22 15.04", "Mo 1.56 16.42 15.13", "Mo 0.30 4.26 15.47", "Mo 1.91 9.25 15.86", "Mo 0.49 14.25 16.27", "Mo 2.05 2.21 16.36", "Mo 0.37 7.19 16.75", "Mo 1.94 12.17 17.03", "Mo 0.34 0.19 17.32", "Mo 1.95 5.13 17.56", "Mo 0.36 10.12 17.93", "Mo 1.96 15.12 18.22", "Mo 0.39 3.10 18.43", "Mo 1.94 8.07 18.77", "Mo 0.37 13.03 19.10", "Mo 1.95 1.06 19.33", "Mo 0.37 6.01 19.64", "Mo 1.94 11.00 19.95", "Mo 0.36 15.97 20.25", "Mo 1.94 3.98 20.48", "Mo 0.36 8.95 20.85", "Mo 1.96 13.92 21.12", "Mo 0.37 1.93 21.37", "Mo 1.95 6.91 21.68", "Mo 0.38 11.87 22.03", "Mo 1.95 16.85 22.27", "Mo 0.36 4.86 22.54", "Mo 1.95 9.84 22.88", "Mo 0.38 14.79 23.19", "Mo 1.94 2.81 23.40", "Mo 0.35 7.79 23.75", "Mo 1.95 12.76 24.06", "Mo 0.36 0.75 24.31", "Mo 1.95 5.74 24.59", "Mo 0.37 10.71 24.97", "Mo 1.95 15.67 25.21", "Mo 0.36 3.68 25.41", "Mo 1.86 8.67 25.76", "Mo 0.42 13.65 26.15", "Mo 1.93 1.60 26.32", "Mo 0.48 6.61 26.70", "Mo 2.16 11.66 26.98", "Mo 0.32 16.57 27.28", "Mo 1.91 4.50 27.41", "Mo 1.95 14.60 28.15", "Mo 2.80 8.64 28.17", "Mo 0.40 2.54 28.25"]}, "run_times": ["search for the boundary's low forms, on the learned potential NEP89 (in LAMMPS) and the learned potential PET-MAD, 2 runs: 953 to 1,012 s each on 16 vCPUs (AMD EPYC).", "r²SCAN relaxation of the bulk, in our DFT code (1 atoms): 12 s on 16 vCPUs (AMD EPYC).", "r²SCAN relaxation of one form of the boundary, with single points of it and of the perfect crystal, in our DFT code, 5 runs (90 to 96 atoms): 575 to 812 s each on 16 vCPUs (AMD EPYC).", "r²SCAN single points of the bicrystal and the perfect crystal, in our DFT code, 2 runs (49 atoms): 2,161 to 2,278 s each on 16 vCPUs (AMD EPYC).", "search for the weakest cut, on the learned potential PET-MAD (96 atoms): 79 s on 16 vCPUs (AMD EPYC).", "r²SCAN relaxation and single point of the cleaved cell, in our DFT code, 2 runs (96 atoms): 876 to 1,098 s each on 32 vCPUs (AMD EPYC).", "PBEsol relaxation of the bulk, in our DFT code (1 atoms): 13 s on 16 vCPUs (AMD EPYC).", "PBEsol single points of the bicrystal and the perfect crystal, in our DFT code (49 atoms): 1,429 s on 16 vCPUs (AMD EPYC).", "PBEsol single point of the cleaved cell, in our DFT code (96 atoms): 487 s on 32 vCPUs (AMD EPYC).", "RPBE relaxation of the bulk, in our DFT code (1 atoms): 13 s on 16 vCPUs (AMD EPYC).", "RPBE single points of the bicrystal and the perfect crystal, in our DFT code (96 atoms): 860 s on 16 vCPUs (AMD EPYC).", "RPBE single point of the cleaved cell, in our DFT code (96 atoms): 502 s on 32 vCPUs (AMD EPYC).", "r²SCAN single points of the bicrystal and the perfect crystal, in our DFT code, in which at least one calculation stopped for want of memory: 1,717 s on 16 vCPUs (Intel Xeon).", "r²SCAN single points of the bicrystal and the perfect crystal, in our DFT code (96 atoms): 1,481 s on 32 vCPUs (AMD EPYC)."]}